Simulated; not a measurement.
{"reaction": "Sn(NH2)2(NMe2)2 → Sn(NH2)(NMe2)2 + NH2", "what": "Loss of NH2 from diamidobis(dimethylamido)tin as a radical, in the gas", "ligands": {"NH2": "amido", "NMe2": "dimethylamido"}, "about": "Each species is calculated as one uncharged molecule in vacuum, in its lowest form found, whatever its form in a real solid, liquid or vapour. Molecules are chosen to fill series, and some have never been made.", "series": ["Loss of NH2 from M(NH2)2(NMe2)2 as a radical, in the gas", "Loss of X from Sn(NMe2)2X2 as a radical, in the gas", "Loss of NH2 from Sn(NH2)2Z2 as a radical, in the gas", "Loss of NH2 from Sn(NH2)ₙ(NMe2)₄₋ₙ as a radical, in the gas"], "method": {"program": "The DFT code, in Gaussian basis sets, with all electrons and scalar relativity (X2C).", "structures": "Shapes, conformers and spins were searched with the learned potential OrbMol-v2. The lowest few of each spin were then relaxed in PBE0-D3(BJ), which also gave the harmonic vibrations. That used x2c-TZVPPall on C and H, and the energies' basis on other atoms.", "energies": "Single points on those structures, each with a search for lower electronic states, in x2c-TZVPPall (quadruple zeta from K on) with added diffuse functions, and with no counterpoise correction. Open shells are unrestricted, and so is a singlet where that lowers it. Each species has the spin that is lowest in ωB97M-V, which is the main method. ωB97M(2) is a double hybrid.", "CCSD(T)": "On restricted Hartree–Fock orbitals, in x2c-TZVPPall, plus MP2's change on going to x2c-QZVPPall with added diffuse functions. Hf to Hg instead have cc-pwCVTZ-PP and cc-pwCVQZ-PP, with core potentials. The valence is correlated, with any shells just under it, and the rest is frozen. It isn't extrapolated to a complete basis.", "thermal_terms": "An ideal gas at 1 bar, of rigid rotors with PBE0-D3(BJ)'s unscaled harmonic vibrations. The entropy of modes under about 100 cm⁻¹ is damped by Grimme's formula. Only one conformer counts, so entropies and free energies of floppy molecules are rough. All the methods share these terms, and the spin–orbit shift.", "charges_and_bond_orders": "Intrinsic charges and spin populations come from the DFT code's own form of intrinsic atomic orbitals, and bond orders are Wiberg–Mayer indices in similar orbitals.", "spin_orbit_coupling": "Its shift is that of self-consistent two-component PBE0, in a triple-zeta basis with spin–orbit core potentials on heavy atoms. A light degenerate radical has its first-order lowering instead, and a free F, Cl or Br atom has its hydride's shift plus that lowering (an atom's from the DFT code's built-in PBE atom)."}, "check_against_measurements": "This reaction counts as unchecked, as the check had too few cases like it. On 36 measured main-group bond enthalpies (nearly all to H, halogens or alkyls, and none of them to Ga or In), ωB97M-V is off by a mean of 10 kJ/mol (3.1%), and passes the marks that were set beforehand.", "check_of_the_search": "Of 139 random reactions that were searched again, with 2.5 times the effort and other random starts, 0 of 263 species and 2 of 32 saddles came out over 4 kJ/mol lower. The largest fall in a barrier was 41 kJ/mol (13%). The reaction enthalpies moved by a mean of 0.1 kJ/mol (0.04%). That leaves out 1 whose repeat hadn't ended.", "products_less_reactants": {"enthalpy_at_298_K_kJ_per_mol": {"ωB97M-V": 299.9, "PBE0-D3(BJ)": 277.0, "r²SCAN-D4": 252.1, "ωB97M(2)": 304.1, "CCSD(T)": 299.0}, "agreement": "The 5 values agree on its sign. They span 52 kJ/mol, or 17% of ωB97M-V's.", "its_parts_kJ_per_mol": {"ωB97M-V electronic energy": 315.6, "spin–orbit shift": -0.2, "PBE0-D3(BJ) zero-point energy": -19.3, "heating to 298 K": 3.8}, "PBE0-D3(BJ)_entropy_at_298_K_J_per_mol_K": 166, "ωB97M-V_Gibbs_energy_at_1_bar_kJ_per_mol": {"298 K": 251, "500 K": 216, "700 K": 182}, "D3(BJ)_dispersion's_part_of_PBE0's_value_kJ_per_mol": 8.1}, "the_broken_bond_in_PBE0-D3(BJ)": {"ligand": "NH2", "distances_Å": {"Sn–N": 2.028}, "bond_order": 0.82, "relaxed_force_constant_N_per_m": 258, "ligand's_intrinsic_charge_e": -0.38, "ligand's_Bader_charge_e": -0.54, "electronic_energy_to_part_the_unrelaxed_fragments_kJ_per_mol": 323, "their_relaxation_afterwards_kJ_per_mol": {"the rest": -30, "the ligand": -2}}, "ceilings_on_the_rate": {"method": "A rough ceiling, as no path was searched: the equilibrium constant, times the rate at which the two products would rejoin if every collision of hard spheres 5 Å across did so, and at most kT/h. A barrier to rejoining, a change of spin or the need to line up makes the real rate lower, perhaps by powers of ten. It's the forward rate alone, in the high-pressure limit, so a small molecule at a reactor's pressure can be far slower, and a surface far faster. The rates aren't checked against measurements, and an error of 10 kJ/mol changes one 8-fold at 300 °C. The methods share their entropies, whose error can be tenfold too, and isn't in the spread.", "200 °C": {"log10_of_the_rate_per_s": {"ωB97M-V": -14.4, "PBE0-D3(BJ)": -11.8, "r²SCAN-D4": -9.1, "ωB97M(2)": -14.8, "CCSD(T)": -14.3}, "spread_across_methods_in_powers_of_ten": 5.7, "in_ωB97M-V": {"set_by": "the products' parting", "ΔH_kJ_per_mol": 299, "log10_of_the_prefactor_of_exp(−ΔH/RT)_per_s": 18.7}}, "300 °C": {"log10_of_the_rate_per_s": {"ωB97M-V": -8.6, "PBE0-D3(BJ)": -6.5, "r²SCAN-D4": -4.3, "ωB97M(2)": -9.0, "CCSD(T)": -8.5}, "spread_across_methods_in_powers_of_ten": 4.7, "in_ωB97M-V": {"set_by": "the products' parting", "ΔH_kJ_per_mol": 298, "log10_of_the_prefactor_of_exp(−ΔH/RT)_per_s": 18.6}}, "400 °C": {"log10_of_the_rate_per_s": {"ωB97M-V": -4.6, "PBE0-D3(BJ)": -2.8, "r²SCAN-D4": -0.9, "ωB97M(2)": -4.9, "CCSD(T)": -4.5}, "spread_across_methods_in_powers_of_ten": 4.0, "in_ωB97M-V": {"set_by": "the products' parting", "ΔH_kJ_per_mol": 297, "log10_of_the_prefactor_of_exp(−ΔH/RT)_per_s": 18.5}}}, "species": [{"species": "Sn(NH2)2(NMe2)2", "name": "diamidobis(dimethylamido)tin", "formula": "C4H16N4Sn", "spin": "singlet", "starts_relaxed": {"by the learned potential": 36, "by DFT, until clearly higher": 3}, "in_PBE0-D3(BJ)": {"bonds_to_the_centre": [{"ligand": "NH2", "count": 2, "distances_Å": {"Sn–N": 2.028}, "bond_order": 0.82, "relaxed_force_constant_N_per_m": 258, "ligand's_intrinsic_charge_e": -0.38}, {"ligand": "NMe2", "count": 2, "distances_Å": {"Sn–N": 2.018}, "bond_order": 0.78, "relaxed_force_constant_N_per_m": 266, "ligand's_intrinsic_charge_e": -0.38}], "angles_degrees": {"N–Sn–N": [103, 104, 123]}, "centre's_charge_e": {"intrinsic": 1.51, "Bader": 2.17}, "dipole_moment_D": 0.17, "highest_filled_level_eV": -5.91, "orbital_gap_eV": 5.27, "zero_point_energy_kJ_per_mol": 562.2, "entropy_at_298_K_J_per_mol_K": 507, "strongest_harmonic_infrared_bands_[cm⁻¹,km/mol]": [[543, 330], [992, 185], [1234, 133], [2952, 475], [3008, 240]], "atoms_Å": "Sn 0.000 0.000 0.000; N -0.269 1.625 -1.182; H -0.165 1.432 -2.169; H -1.171 2.064 -1.050; N -0.542 0.679 1.832; H -0.100 1.556 2.071; H -0.355 0.027 2.582; C 2.390 -1.801 0.169; N 1.879 -0.595 -0.433; C 2.903 0.396 -0.657; H 1.584 -2.517 0.345; H 3.122 -2.280 -0.495; H 2.898 -1.621 1.131; H 2.475 1.306 -1.079; H 3.443 0.671 0.264; H 3.651 0.018 -1.367; C -2.431 -1.740 0.274; N -1.073 -1.696 -0.210; C -0.868 -2.517 -1.377; H -2.557 -1.080 1.134; H -3.169 -1.445 -0.489; H -2.689 -2.758 0.594; H -1.532 -2.248 -2.215; H -1.061 -3.572 -1.140; H 0.163 -2.440 -1.728"}}, {"species": "Sn(NH2)(NMe2)2", "name": "amidobis(dimethylamido)tin", "formula": "C4H14N3Sn", "spin": "doublet", "⟨S²⟩_in_ωB97M-V": 0.763, "starts_relaxed": {"by the learned potential": 32, "by DFT, until clearly higher": 2}, "in_PBE0-D3(BJ)": {"bonds_to_the_centre": [{"ligand": "NH2", "count": 1, "distances_Å": {"Sn–N": 2.059}, "bond_order": 0.87, "relaxed_force_constant_N_per_m": 216, "ligand's_intrinsic_charge_e": -0.36}, {"ligand": "NMe2", "count": 2, "distances_Å": {"Sn–N": 2.067}, "bond_order": 0.85, "relaxed_force_constant_N_per_m": 190, "ligand's_intrinsic_charge_e": -0.28}], "angles_degrees": {"N–Sn–N": [99, 101]}, "centre's_charge_e": {"intrinsic": 0.93, "Bader": 1.42}, "centre's_intrinsic_spin_population": 0.37, "dipole_moment_D": 0.99, "highest_filled_level_eV": -5.33, "orbital_gap_eV": 2.39, "zero_point_energy_kJ_per_mol": 492.5, "entropy_at_298_K_J_per_mol_K": 477, "strongest_harmonic_infrared_bands_[cm⁻¹,km/mol]": [[518, 104], [976, 105], [2959, 551], [2966, 133], [3009, 164]], "atoms_Å": "Sn 0.000 0.000 0.000; N 1.330 0.244 -1.553; H 1.999 -0.509 -1.653; H 1.853 1.107 -1.455; C -1.868 -0.347 -2.382; N -1.809 0.052 -0.999; C -3.020 -0.253 -0.283; H -2.100 -1.415 -2.512; H -0.920 -0.133 -2.876; H -2.659 0.216 -2.896; H -3.863 0.302 -0.717; H -3.287 -1.320 -0.317; H -2.938 0.037 0.767; C 1.126 2.229 1.718; N 0.061 1.912 0.801; C -1.164 2.593 1.128; H 1.350 3.304 1.673; H 0.888 1.994 2.766; H 2.040 1.691 1.452; H -1.930 2.367 0.385; H -0.996 3.678 1.122; H -1.557 2.338 2.126"}}, {"species": "NH2", "name": "aminyl radical", "formula": "H2N", "smiles": "[NH2]", "spin": "doublet", "⟨S²⟩_in_ωB97M-V": 0.753}], "run_times": ["search over shapes, conformers and spins, with the learned potential OrbMol-v2, 3 runs (3 to 25 atoms): 13 to 288 s each on 4 vCPUs (AMD EPYC).", "PBE0-D3(BJ) relaxations and vibrations, in the DFT code, 2 runs (22 to 25 atoms): 529 to 578 s each on 8 vCPUs (AMD EPYC).", "single points in four functionals, with PBE0's charges and bond orders, in the DFT code, 2 runs (22 to 25 atoms): 185 to 204 s each on 8 vCPUs (AMD EPYC).", "PBE0-D3(BJ) relaxations and vibrations, in the DFT code (3 atoms): 11 s on 4 vCPUs (AMD EPYC).", "single points in four functionals, with PBE0's charges and bond orders, in the DFT code (3 atoms): 13 s on 4 vCPUs (AMD EPYC).", "PBE0 single points without and with spin–orbit coupling, in the DFT code, 2 runs (22 to 25 atoms): 27 to 134 s each on 8 vCPUs (AMD EPYC).", "CCSD(T) in a triple-zeta basis, and MP2 in a quadruple-zeta one, in the DFT code (25 atoms): 30 s on one H100.", "CCSD(T) in a triple-zeta basis, and MP2 in a quadruple-zeta one, in the DFT code (22 atoms): 60 s on one H200.", "PBE0 single points without and with spin–orbit coupling, in the DFT code (3 atoms): 6 s on 4 vCPUs (AMD EPYC).", "CCSD(T) in a triple-zeta basis, and MP2 in a quadruple-zeta one, in the DFT code (3 atoms): 6 s on 4 vCPUs (AMD EPYC).", "PBE0-D3(BJ) single points of the two unrelaxed fragments, in the DFT code (22 atoms): 11 s on 8 vCPUs (AMD EPYC)."]}